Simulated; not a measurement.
{"formula": "Zr2CrNiIr2Al2", "space_group": "P-4m2", "property": "orbital make-up of the electronic states", "method": {"name": "r²SCAN, with Löwdin's projections of the states", "program": "our DFT code", "known_error": "In our tests on 61 crystals, our DFT code and VASP agreed within 0.05 eV on a centre and 1 point on a share nine times in ten, but another choice of orbitals often changes a share by 10 to 60% of itself, and typically moves a centre by 0.1 eV, or by 0.3 for an early metal's d and 0.7 for a metal's p."}, "notes": ["Our DFT code projects the states on free atoms' orbitals, made orthogonal by Löwdin's method, and our own script averages over energy, so counts and shares are approximate.", "A shell's centre is the mean energy of the middle 80% of its filled states, over all its element's atoms, and its marks are the means around their 10% and 90% points. Its count includes its share of the bonds, so a formally empty shell has one too.", "Energies are from the Fermi level, and states are counted down to −12 eV, or −17 for Zr 4d, Cr 3d and Al 3p. A shell may have gaps between its marks, so its centre is a mean and needn't be a level. Weight in a distant band can pull a mark far out, and the centre too.", "Densities of states are of both spins, and are converged to about 5%, except beside narrow peaks and in dips. Those at the Fermi level are averaged over about 0.1 eV, so beside a steep edge they take in its tail.", "The rest of the states lies in shells that aren't named, such as most elements' outer s, or in no orbital, as between the atoms. Most metals' empty p shells aren't projected on, so their neighbours' counts and shares take in part of that weight.", "These states are calculated without spin–orbit coupling, which would split Ir 5d.", "The remaining notes are on the crystal's structure and ground state.", "r²SCAN puts the magnetic metals Cr, Fe and Co too low in energy beside many of their compounds, so one that has been made can seem unstable, most of all where that element is among its competing phases.", "r²SCAN can give a metal moments that are too large, or that the real one lacks, and can choose the wrong order."], "structure": {"cell": {"a": 4.316, "c": 6.685}, "sites": [["Zr", "2g", 0, 0.5, 0.2558], ["Cr", "1a", 0, 0, 0], ["Ni", "1c", 0.5, 0.5, 0.5], ["Ir", "1b", 0.5, 0.5, 0], ["Ir", "1d", 0, 0, 0.5], ["Al", "2g", 0, 0.5, 0.7415]], "relaxed_in": "r²SCAN", "starting_structure": "a calculated one from the Open Quantum Materials Database"}, "values": {"filled_shells": {"Zr 4d": {"electrons_per_atom": 3.2, "centre_eV": -3.16, "lower_mark_eV": -5.8, "upper_mark_eV": -0.9}, "Cr 3d": {"electrons_per_atom": 5.0, "centre_eV": -2.47, "lower_mark_eV": -4.4, "upper_mark_eV": -1.1}, "Ni 3d": {"electrons_per_atom": 8.8, "centre_eV": -2.46, "lower_mark_eV": -3.9, "upper_mark_eV": -1.3}, "Ir 5d": {"electrons_per_atom": 8.0, "centre_eV": -3.44, "lower_mark_eV": -5.1, "upper_mark_eV": -1.8}, "Al 3p": {"electrons_per_atom": 2.4, "centre_eV": -3.6, "lower_mark_eV": -6.0, "upper_mark_eV": -0.9}}, "states_at_the_fermi_level_per_eV_per_atom": 0.2, "mean_states_per_eV_per_atom_in_ranges_from_the_fermi_level": {"−1.5 to 0 eV": 0.47, "−0.3 to 0 eV": 0.25, "0 to 0.3 eV": 0.25, "0 to 1.5 eV": 0.56}, "shares_at_the_fermi_level_percent": {"Ni 3d": 29, "Zr 4d": 20, "Ir 5d": 17, "Al 3p": 13, "Cr 3d": 12, "the rest": 8}, "states_at_the_fermi_level_per_eV_per_atom_of_its_element": {"Zr 4d": 0.16, "Cr 3d": 0.19, "Ni 3d": 0.47, "Ir 5d": 0.14, "Al 3p": 0.11}}, "ground_state": {"method": "r²SCAN", "program": "our DFT code", "energy_above_hull_meV_per_atom": 62, "magnetic_order": "ferrimagnetic"}, "notes_on_the_results": {"notes": ["Within 1.5 eV of the Fermi level the density of states, per eV and atom and averaged over about 0.1 eV, is highest (1.10) at the lower end of that range. Within 1.5 eV of the Fermi level it is lowest (0.20) at the Fermi level."]}, "run_times": {"this_property": ["Our DFT code, r²SCAN single point with density of states (8 atoms, 384 k-points, 2,250-point k-mesh for the density of states, spin-polarised): 89 s on 16 vCPUs (Intel Xeon)."]}}